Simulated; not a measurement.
{"material": "amorphous Si₇₉Zr₂₁ oxide", "family": "silicate glasses and oxynitrides", "design": {"base": "Si", "second": "Zr", "second_percent": 21, "third": null, "third_percent": 0, "fourth": null, "fourth_percent": 0, "nitrogen": 0}, "nominal_atomic_percent": {"O": 66.67, "Si": 26.33, "Zr": 7.0}, "method": "One cell of this glass, which learned potentials quenched from the melt and DFT then relaxed. One cell's values scatter about the glass's. Springs kept the hot anions from pairing. So fast a quench leaves more disorder than a real glass has, and the composition may really crystallise or unmix. VASP then calculated the cells in r²SCAN+rVV10 at one k-point, without spin. A cell counts as relaxed if no force is over 0.15 eV/Å. A learned potential proposes how the ions follow a strain or a field, and directions in which it slides are pinned. That can leave one cell's modulus a fifth too high. The moduli are Voigt's averages, an upper bound. Neighbours are counted within 1.32 times the cation's usual distance to its three nearest anions, and their means are over the cations. The mean bond length averages each kind of bond's median. The formation energy is from the elements' crystals and molecules, whose runs had their own cutoff and k-meshes, with no correction. The electrons' responses are plain r²SCAN's. The spectrum is of independent electrons on a finer mesh, with the empty bands raised by HSE06's shift. Tauc's line is fitted where α is 30,000 to 200,000 per cm, and no gap is given where it ends well below the cells' lowest transitions. The index is at 633 nm, from ε∞ in a finite field, with that spectrum's dispersion.", "check_against_measurements": {"summary": "Against measurements on dense films and bulk glasses of oxides and oxynitrides, this method's mean error, and its root-mean-square error in a change, were: density 1% low and 5% (45 cases); Young's modulus 18% low and 21% (29 cases); index 1% high and 3% (34 cases); dielectric constant κ 3% low and 37% (76 cases); Tauc gap 13% low and 23% (31 cases, and 1 with no value). Over amorphous materials of all sorts, they were 1% high and 2% for 50 bond lengths, and 1% high and 13% for 53 coordination numbers. No formation energy or thermal conductivity was compared.", "properties": {"density": {"bar": "met", "least_change_taken_as_resolved": "12%"}, "Young's modulus": {"bar": "missed, with an error in a change of 21% (23% among films), against a bar of 11% and 64% for predicting no change", "least_change_taken_as_resolved": "26%"}, "refractive index": {"bar": "missed, with an error in a change of 4.1% among films, against a bar of 3.5% and 19% for predicting no change", "least_change_taken_as_resolved": "7%"}, "dielectric constant κ": {"bar": "missed, with an error in a change of 37% (45% among films), against a bar of 15% and 90% for predicting no change", "least_change_taken_as_resolved": "57%"}, "Tauc gap": {"bar": "missed, with an error in a change of 23%, against a bar of 9% and 39% for predicting no change", "least_change_taken_as_resolved": "26%"}, "mean bond length": {"bar": "missed, with an error in a change of 2.7% among films, against a bar of 2% and 22% for predicting no change", "least_change_taken_as_resolved": "4%"}, "mean coordination number": {"bar": "missed, with an error in a change of 13% (15% among films), against a bar of 10% and 69% for predicting no change", "least_change_taken_as_resolved": "17%"}}}, "atoms_in_the_cell": {"O": 66, "Si": 26, "Zr": 7}, "density_g_per_cm3": 2.608, "youngs_modulus_gpa": 62.577, "mean_coordination": 4.182, "mean_bond_length_angstrom": 1.714, "formation_energy_ev_per_atom": -3.085, "static_dielectric_constant": 5.376, "refractive_index": 1.554, "tauc_gap_ev": 6.04, "bulk_modulus_gpa": 43.468, "shear_modulus_gpa": 24.831, "electronic_dielectric_constant": 2.376, "hse06_gap_between_levels_at_gamma_ev": 5.724, "failures": [], "structure_from_the_learned_potential": {"cubic_cell_side_angstrom": 11.587, "positions_angstrom": {"O": [[10.122, 9.545, 5.387], [4.632, 4.958, 2.34], [3.974, 7.846, 10.088], [0.122, 10.166, 10.18], [0.787, 9.547, 3.981], [2.782, 10.177, 10.242], [2.971, 11.276, 5.808], [6.069, 5.582, 4.613], [5.812, 7.785, 6.56], [7.297, 4.745, 2.628], [5.661, 6.215, 11.357], [9.827, 9.399, 0.309], [5.212, 2.139, 6.736], [2.151, 7.311, 2.73], [3.265, 10.758, 3.192], [4.839, 9.636, 4.976], [2.417, 5.483, 0.236], [10.475, 6.993, 9.356], [8.439, 6.73, 4.091], [0.268, 1.774, 3.203], [10.067, 5.956, 2.164], [3.858, 9.425, 7.419], [8.154, 8.557, 8.031], [5.329, 9.927, 10.683], [0.3, 8.329, 7.18], [6.019, 6.532, 8.825], [5.087, 0.604, 4.521], [11.022, 5.311, 11.414], [0.311, 7.825, 11.414], [1.597, 10.83, 8.054], [8.731, 3.188, 6.991], [8.518, 4.775, 0.299], [7.298, 10.022, 0.867], [1.801, 5.666, 6.662], [3.361, 7.543, 5.676], [10.076, 5.569, 6.957], [7.678, 10.945, 10.084], [9.816, 1.919, 4.803], [5.095, 3.154, 4.291], [3.422, 5.194, 4.527], [8.545, 5.014, 8.991], [1.421, 0.896, 10.135], [8.157, 7.724, 1.722], [0.114, 0.311, 5.543], [1.153, 5.97, 9.571], [10.56, 3.425, 1.543], [8.524, 4.228, 4.766], [7.38, 5.621, 6.858], [6.52, 0.034, 7.566], [3.643, 1.778, 11.22], [1.274, 4.155, 2.626], [1.275, 2.262, 0.799], [3.938, 0.371, 8.197], [4.536, 5.511, 6.869], [7.951, 7.962, 10.828], [3.49, 9.002, 0.885], [9.891, 11.041, 7.848], [1.951, 3.474, 10.117], [7.27, 1.908, 5.129], [5.987, 0.644, 0.128], [5.628, 1.864, 9.383], [0.723, 10.004, 1.164], [5.799, 3.212, 0.048], [3.79, 5.324, 9.602], [10.352, 11.206, 3.4], [10.22, 8.472, 3.01]], "Si": [[5.933, 6.29, 7.167], [10.778, 9.697, 3.91], [3.892, 9.229, 10.962], [2.074, 2.099, 10.998], [11.411, 9.386, 0.011], [8.331, 8.823, 0.555], [6.558, 10.805, 11.243], [3.217, 5.96, 5.985], [4.015, 10.993, 4.561], [4.887, 4.692, 3.925], [10.954, 0.901, 4.235], [5.664, 1.939, 5.187], [4.843, 6.501, 10.019], [7.61, 5.345, 4.073], [9.265, 7.218, 2.785], [1.477, 10.931, 9.739], [2.366, 5.018, 10.296], [9.97, 4.829, 0.986], [5.381, 1.1, 7.98], [3.118, 10.868, 7.358], [0.44, 2.894, 2.056], [8.725, 4.76, 7.417], [4.483, 8.607, 6.15], [11.493, 6.553, 10.544], [8.611, 2.75, 5.411], [5.243, 1.873, 10.968]], "Zr": [[8.057, 10.52, 8.23], [11.313, 10.324, 6.729], [2.594, 5.548, 2.212], [6.581, 4.799, 0.81], [8.346, 7.024, 9.211], [0.168, 6.503, 7.544], [2.118, 9.306, 2.423]]}}, "structure_relaxed_by_dft": {"cubic_cell_side_angstrom": 11.557, "positions_angstrom": {"O": [[10.083, 9.527, 5.378], [4.644, 4.974, 2.322], [3.942, 7.825, 10.029], [0.108, 10.124, 10.14], [0.799, 9.518, 3.99], [2.769, 10.156, 10.219], [2.957, 11.244, 5.786], [6.062, 5.586, 4.613], [5.792, 7.759, 6.535], [7.304, 4.745, 2.638], [5.637, 6.236, 11.339], [9.794, 9.359, 0.316], [5.204, 2.166, 6.716], [2.134, 7.298, 2.747], [3.25, 10.757, 3.161], [4.803, 9.598, 4.941], [2.417, 5.475, 0.233], [10.449, 6.979, 9.331], [8.444, 6.723, 4.111], [0.292, 1.764, 3.197], [10.054, 5.93, 2.166], [3.86, 9.416, 7.406], [8.142, 8.522, 7.985], [5.313, 9.896, 10.651], [0.318, 8.309, 7.162], [6.001, 6.519, 8.8], [5.076, 0.602, 4.518], [11.002, 5.29, 11.383], [0.321, 7.803, 11.397], [1.592, 10.804, 8.032], [8.708, 3.148, 6.99], [8.491, 4.779, 0.296], [7.27, 9.989, 0.874], [1.783, 5.619, 6.648], [3.329, 7.52, 5.681], [10.035, 5.545, 6.952], [7.663, 10.905, 10.054], [9.807, 1.912, 4.79], [5.091, 3.152, 4.26], [3.42, 5.189, 4.502], [8.51, 4.977, 8.993], [1.393, 0.891, 10.115], [8.136, 7.685, 1.727], [0.13, 0.303, 5.534], [1.161, 5.963, 9.543], [10.529, 3.399, 1.539], [8.517, 4.223, 4.78], [7.357, 5.586, 6.851], [6.483, 0.037, 7.536], [3.632, 1.775, 11.181], [1.266, 4.16, 2.626], [1.284, 2.264, 0.8], [3.915, 0.399, 8.176], [4.517, 5.482, 6.852], [7.914, 7.938, 10.793], [3.477, 8.95, 0.875], [9.866, 11.026, 7.841], [1.931, 3.465, 10.078], [7.259, 1.902, 5.102], [5.972, 0.647, 0.128], [5.625, 1.885, 9.36], [0.715, 10.003, 1.158], [5.777, 3.23, 0.055], [3.793, 5.294, 9.57], [10.337, 11.176, 3.385], [10.216, 8.445, 2.996]], "Si": [[5.914, 6.264, 7.145], [10.758, 9.67, 3.904], [3.877, 9.198, 10.921], [2.064, 2.096, 10.962], [11.375, 9.361, 0.011], [8.298, 8.786, 0.555], [6.542, 10.776, 11.216], [3.197, 5.931, 5.972], [3.999, 10.969, 4.537], [4.891, 4.693, 3.909], [10.944, 0.895, 4.225], [5.654, 1.942, 5.168], [4.828, 6.488, 9.987], [7.609, 5.342, 4.085], [9.254, 7.194, 2.789], [1.461, 10.9, 9.711], [2.363, 5.005, 10.261], [9.948, 4.808, 0.983], [5.362, 1.123, 7.96], [3.11, 10.854, 7.34], [0.444, 2.888, 2.053], [8.696, 4.72, 7.419], [4.463, 8.583, 6.134], [11.468, 6.536, 10.517], [8.6, 2.734, 5.402], [5.233, 1.882, 10.944]], "Zr": [[8.029, 10.488, 8.191], [11.286, 10.292, 6.722], [2.594, 5.542, 2.208], [6.557, 4.819, 0.824], [8.316, 6.994, 9.176], [0.162, 6.476, 7.518], [2.114, 9.29, 2.407]]}}, "run_times": ["melt and quench on the learned potential PET-MAD-S 1.6 (with VASP's single points, to correct its pressure), 6 runs (99 to 102 atoms): 3,107 to 5,434 s each on 4 vCPUs (AMD EPYC, Intel Xeon).", "r²SCAN+rVV10 relaxation in VASP, 6 runs (99 to 102 atoms): 237 to 618 s each on 16 vCPUs (AMD EPYC, Intel Xeon).", "r²SCAN response to a field in VASP, 4 runs (99 to 102 atoms): 1,832 to 5,166 s each on 16 vCPUs (AMD EPYC).", "r²SCAN+rVV10 force constants in VASP, 4 runs (99 to 102 atoms): 561 to 752 s each on 16 vCPUs (AMD EPYC, Intel Xeon).", "r²SCAN+rVV10 elastic constants in VASP, 6 runs (99 to 102 atoms): 666 to 1,883 s each on 16 vCPUs (AMD EPYC, Intel Xeon).", "HSE06 levels in VASP, 4 runs (99 to 102 atoms): 168 to 244 s each on 16 vCPUs (AMD EPYC, Intel Xeon).", "r²SCAN optical spectrum in VASP, 4 runs (99 to 102 atoms): 377 to 905 s each on 16 vCPUs (AMD EPYC, Intel Xeon)."]}